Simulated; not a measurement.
{"formula": "C4H3ClO4", "space_group": "P2_1/c", "property": "band gap", "method": {"name": "HSE06, without phonons or spin–orbit coupling, but for the values that name the coupling", "program": "dft", "known_error": "In our tests on crystals of molecules or rare-gas atoms, HSE06's gap was 2 to 4.6 eV narrower than our G₀W₀'s and 3.8 narrower than one measured band gap, though 0.3 above one edge of absorption."}, "notes": ["HSE06's band edges were sought on its k-mesh, at points where the ground state's bands lie at or near their edges, and where its own levels pointed to a narrower gap. So a place that symmetry doesn't fix is usually taken from those bands, and is only rough.", "Coordinates of k are in the reciprocal axes of the conventional cell."], "values": {"band_gap_eV": 4.82, "gap_type": "indirect", "valence_top_at": "near k = (0.06, 0.44, −0.01)", "conduction_bottom_at": "near k = (0.34, 0.01, 0.25)", "least_direct_gap_eV": 4.92, "least_direct_gap_at": "near k = (0, 0.38, 0)", "band_gap_with_spin_orbit_eV": 4.82}, "structure": {"cell": {"a": 7.571, "b": 4.903, "c": 15.285, "beta": 92.56}, "sites": [["C", "4e", 0.1302, 0.2155, 0.0662], ["C", "4e", 0.1312, 0.0427, 0.1336], ["C", "4e", 0.2933, 0.5389, 0.6881], ["C", "4e", 0.295, 0.1693, 0.5362], ["H", "4e", 0.0063, 0.2232, 0.534], ["H", "4e", 0.3874, 0.6143, 0.9637], ["H", "4e", 0.4576, 0.6648, 0.2059], ["O", "4e", 0.27, 0.5301, 0.9799], ["O", "4e", 0.3497, 0.7184, 0.1692], ["O", "4e", 0.3525, 0.1105, 0.2463], ["O", "4e", 0.4415, 0.2452, 0.0622], ["Cl", "4e", 0.0598, 0.0993, 0.8314]], "relaxed_in": "r²SCAN+rVV10", "starting_structure": "a measured one from the Crystallography Open Database"}, "ground_state": {"method": "r²SCAN+rVV10", "program": "dft", "energy_above_hull_meV_per_atom": 213, "band_gap_eV": 3.85, "magnetic_order": "none"}, "notes_on_the_results": {"notes": ["Spin–orbit coupling doesn't change the gap in r²SCAN on this structure, and so is taken not to change HSE06's.", "The remaining notes are on the crystal's structure and ground state.", "Its volume ends 6% smaller than in the measured structure from which it began. The calculation leaves out thermal and zero-point expansion."]}, "run_times": {"this_property": ["HSE06 single point with band energies (48 atoms, 8 k-points, bands at 7 k-points): 45 s on 16 vCPUs (Intel Xeon).", "r²SCAN single point, 2 runs (48 atoms): 3 s (18 k-points) and 35 s (72 k-points) on 16 vCPUs.", "r²SCAN single point with band energies, 3 runs (48 atoms, 18 k-points): from 5 s (bands at 15 k-points) to 22 s (bands at 37 k-points) on 16 vCPUs, summing to 48 s.", "r²SCAN+SOC single point with band energies (48 atoms, 18 k-points, with a search for the band edges over many further k-points): 55 s on 16 vCPUs (Intel Xeon).", "Together these used 50 vCPU-minutes.", "Of these, the runs added for a study of the band edges with spin–orbit coupling (methods run: r²SCAN, r²SCAN+SOC) used 38 vCPU-minutes.", "A calculation may also rest on runs that weren't added for it."]}}